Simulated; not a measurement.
{"step": "OCFO* → CO2* + F*", "face": "Ir(100)", "about": "Part of a network of reactions for the thermal atomic layer deposition of Ir on itself. The slab was cut from the crystal at rev-vdW-DF2's lattice (a = 3.859 Å), and is 7.7 Å thick, with its lowest 60% of atoms held. In rev-vdW-DF2 its surface energy is 22% above that of the lowest face that was tried, (111). In rev-vdW-DF2's tests of this slab with Cl, CO and an adatom, a finer k-mesh than the energies' moved an energy of adsorption by up to 0.009 eV (0.5%), a wider cell (where the site was the same) by 0.02 eV (0.9%), and more held layers by 0.06 eV (3.3%), where the percentages are of those energies' mean size. This face is as it was cut. A real clean Ir(100) takes on a denser, nearly hexagonal top layer, which many adsorbates undo, and which wasn't calculated.", "method": "Plane-wave PAW DFT in our DFT code. rev-vdW-DF2 made the structures and vibrations, from starts that learned potentials proposed, and r²SCAN+rVV10, optB88-vdW and RPBE are single points on those structures. optB88-vdW is close kin to rev-vdW-DF2, so their agreement shows little, and RPBE has no dispersion, so it binds large fragments too weakly. A star marks what is adsorbed. Each fragment is alone in its cell on a clean face, where a film that grows is crowded and rough. Energies are electronic, with no zero-point energy unless they say so. The slab is Ir80, with its lowest 48 atoms held, in a cell of 1.19 nm² by 25 Å, with a dipole correction. Its k-mesh is 2×2 shifted for structures and 3×3 shifted for energies, which are extrapolated from a Gaussian smearing of 0.2 eV. Each energy had a search for lower electronic states. rev-vdW-DF2's also tested for a magnet, and the other methods have spin only where it found one. Wavenumbers are with the slab held still, so by the reduced mass the stretch of a bond to one of its atoms is too low, by up to about half where that atom is much the lighter. Reactants and products are each at their lowest found, and apart, from runs that aren't among those timed here. Atoms count as bonded within 1.22 times the sum of their covalent radii plus 0.1 Å, and hollows of different stacking aren't told apart.", "search": "The learned potential PET-MAD began 18 scans and 40 guesses with the bonds half made, and refined the lowest, which it also tried at 24 other places. Another learned potential climbed from 32 copies of the lowest tops. DFT tried 3 of the lowest paths, and a lower one may exist. Moves between sites and conformers are taken to be faster than the step. One calculator jumped between all these structures, which is the likely cause of any warning on its trajectory's energy.", "known_errors": ["Against 15 barriers of small molecules on Ru, Rh, Ir and NiAl, derived from measurements (three are those of functionals that match molecular beams, one of them RPBE), the mean absolute error was 0.41 eV (46% of the mean size) in rev-vdW-DF2, 0.50 (55%) in r²SCAN+rVV10, 0.35 (39%) in optB88-vdW and 0.16 (18%) in RPBE. On average rev-vdW-DF2 put the 7 from the gas 0.56 eV (77%) too low, the 5 splittings on the surface 0.29 eV (31%) too low and the 3 recombinations 0.28 eV (22%) too high. In rev-vdW-DF2, 29 differences between them of over 0.2 eV (0.87 on average) were 58% off, and 86% had the right sign. So rev-vdW-DF2 missed our pass mark (0.2 eV and 25%, with differences under 50% off and 85% right in sign). RPBE met it. Trends between faces are barely tested. No measured case had a halogen, a precursor or a large ligand, or was on Mo or a silicide.", "A random 162 steps were searched again on PET-MAD alone, about three times as hard and from another seed. In rev-vdW-DF2 its top was over 0.1 eV lower (about 14% of a typical barrier) in 24, and that much higher in 11. Only 10 of the lower ones were converged saddles that lead to the products, and those were at most 0.5 eV lower.", "As a test of the program alone, VASP made r²SCAN+rVV10 single points on the same structures for 1099 steps of smaller fragments without spin. Its barriers differed from our DFT code's by a mean 0.004 eV (0.6% of their mean size), and by at most 0.03."], "outcome": "The top is a saddle that was converged on DFT's forces, with a negative curvature along its mode. DFT relaxations from its two sides gave the structures before and after it. Those could stop at 0.05 eV/Å, so either may be a shelf and no true minimum. The saddle's mode hardly changes the reacting C–F distance, so it's mainly another motion, such as a turn, a slide or an approach to the slab.", "top_above_the_reactants_eV": {"rev-vdW-DF2": 0.99, "r²SCAN+rVV10": 1.07, "optB88-vdW": 0.95, "RPBE": 0.88, "range": "0.19 eV, 20% of their mean size (0.12 eV without RPBE)"}, "reaction_energy_eV": {"rev-vdW-DF2": 0.17, "r²SCAN+rVV10": 0.01, "optB88-vdW": 0.19, "RPBE": 0.51, "range": "0.50 eV, 227% of their mean size (0.18 eV without RPBE)", "signs": "too near zero to tell"}, "rates": {"about": "By transition-state theory, at kT/h over the highest in free energy of the top and the two sides, with no tunnelling, diffusion or count of equivalent paths. Where two fragments meet, a constant is per site, and is to be multiplied by both coverages. The adsorbate's atoms vibrate harmonically on a rigid slab, with imaginary modes and those under 50 cm⁻¹ raised to that, which understates the entropy of what is loosely bound.", "°C": [200, 300, 400], "forward": {"rev-vdW-DF2_zero_point_change_to_the_top_eV": -0.04, "rev-vdW-DF2_prefactor_over_the_top_at_300_°C_per_s": "1.8e+13", "log10_rate_constant_per_s": {"rev-vdW-DF2": [3.1, 4.9, 6.2], "r²SCAN+rVV10": [2.3, 4.2, 5.6], "optB88-vdW": [3.6, 5.3, 6.5], "RPBE": [4.3, 5.9, 7.0], "range": [2.0, 1.7, 1.4], "range_without_RPBE": [1.3, 1.1, 0.9]}}, "backward": {"rev-vdW-DF2_zero_point_change_to_the_top_eV": 0.05, "rev-vdW-DF2_prefactor_over_the_top_at_300_°C_per_s": "6.9e+13", "log10_rate_constant_per_s": {"rev-vdW-DF2": [4.6, 6.2, 7.4], "r²SCAN+rVV10": [2.1, 4.2, 5.6], "optB88-vdW": [5.3, 6.8, 7.8], "RPBE": [9.4, 10.2, 10.7], "range": [7.3, 6.0, 5.1], "range_without_RPBE": [3.2, 2.6, 2.2]}}}, "in_rev-vdW-DF2": {"apart": {"OCFO*": "O to 1 Ir (×2)", "F*": "F to 2 Ir", "CO2*": "O to 1 Ir; C to 2 Ir; O to 2 Ir"}, "along_the_path": {"before": {"eV_against_the_top_on_the_structures_mesh": -1.0, "parting_C2–F4_Å": 1.33, "bonded": "O to 1 Ir (×2)"}, "top": {"eV_against_the_top_on_the_structures_mesh": 0.0, "parting_C2–F4_Å": 1.4, "bonded": "O to 1 Ir"}, "after": {"eV_against_the_top_on_the_structures_mesh": -0.59, "parting_C2–F4_Å": 2.72, "bonded": "F to 1 Ir"}}, "at_the_top": {"bonds_to_the_slab_Å": {"O3–Ir(s)": [2.03]}, "own_bonds_Å": {"O1–C2": 1.2, "C2–O3": 1.3, "C2–F4": 1.4}, "bader_charge_e": -0.59, "bader_charges_e": {"O1": -1.11, "C2": 2.18, "O3": -1.04, "F4": -0.61}, "work_function_eV": {"clean": 5.81, "with_it": 6.29}, "d_band_centre_of_the_bonded_atoms_when_clean_eV": -2.02, "largest_move_of_a_slab_atom_Å": 0.08, "wavenumbers_cm-1": "69i 30 46 92 113 370 546 595 740 806 1122 1749", "structure_Å": "O1 0.00 0.00 3.21; C2 0.19 -1.07 2.71; O3 -0.63 -1.88 2.11; F4 1.48 -1.63 2.77; Ir(s) -0.65 -1.95 0.08"}}, "run_times": ["a search for a fragment's poses with the learned potential PET-MAD (84 atoms): 636 s on 16 vCPUs (Intel Xeon).", "a search for a step's saddles with the learned potential PET-MAD (84 atoms): 947 s on 16 vCPUs (AMD EPYC).", "rev-vdW-DF2 search for a saddle and its ends in our DFT code, with the learned potential PET-MAD choosing the steps, 2 runs (84 atoms): 1,401 to 1,446 s each on 16 vCPUs (AMD EPYC, Intel Xeon).", "rev-vdW-DF2 relaxation of a slab in our DFT code (80 atoms): 58 s on 16 vCPUs (Intel Xeon).", "rev-vdW-DF2 single point on a slab in our DFT code, with a search for lower electronic states, 3 runs (80 to 84 atoms): 29 to 794 s each on 16 vCPUs (AMD EPYC, Intel Xeon).", "r²SCAN+rVV10 single point on a slab in our DFT code, with a search for lower electronic states, 2 runs (80 to 84 atoms): 193 to 275 s each on 16 vCPUs (AMD EPYC).", "optB88-vdW single point on a slab in our DFT code, with a search for lower electronic states, 2 runs (80 to 84 atoms): 49 to 216 s each on 16 vCPUs (AMD EPYC, Intel Xeon).", "RPBE single point on a slab in our DFT code, with a search for lower electronic states, 2 runs (80 to 84 atoms): 56 to 74 s each on 16 vCPUs (AMD EPYC, Intel Xeon).", "searches for saddles and their ends with a learned potential, and not DFT (84 atoms): 27 s on one shared H100.", "rev-vdW-DF2 force constants of an adsorbate by finite differences in our DFT code (84 atoms): 568 s on 16 vCPUs (AMD EPYC)."]}